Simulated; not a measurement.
{"formula": "SrPtSb", "space_group": "P-6m2", "property": "Bader charges", "method": {"name": "r²SCAN+rVV10, with Bader's analysis of the density", "program": "our DFT code", "known_error": "In our tests on over 100 crystals, our DFT code's and VASP's mean charges of an element differed by 0.01 e in the median, and by about 0.3 e at most, in perchlorates, where our DFT code's match a calculation with all the electrons."}, "notes": ["A Bader charge is not an oxidation state: in a salt it's usually smaller, and in an alloy it also counts how the atoms share the space.", "Our own script averages the atoms' charges, and gives any maximum of the density on a bond between two like atoms of a non-metal or metalloid to those atoms.", "Electrons between the atoms, as in an electride, count as an atom's unless the density has a maximum there.", "The values leave out spin–orbit coupling.", "The remaining notes are on the crystal's structure and ground state.", "A real form can lie above another if it is made at high pressure or temperature. DFT can also misrank two forms, as r²SCAN puts rutile above anatase, and hcp Co above bcc."], "structure": {"cell": {"a": 4.514, "c": 4.512}, "sites": [["Sr", "1a", 0, 0, 0], ["Pt", "1d", "1/3", "2/3", 0.5], ["Sb", "1f", "2/3", "1/3", 0.5]], "relaxed_in": "r²SCAN+rVV10", "starting_structure": "a calculated one from the Materials Project"}, "values": {"mean_charges_e": {"Sr": 1.45, "Pt": -1.2, "Sb": -0.25}, "mean_basin_volumes_Å3": {"Sr": 19.2, "Pt": 30.5, "Sb": 29.9}}, "ground_state": {"method": "r²SCAN+rVV10", "program": "our DFT code", "energy_above_hull_meV_per_atom": 6, "magnetic_order": "none"}, "notes_on_the_results": {"notes": ["The remaining notes are on the crystal's structure and ground state.", "The crystal lies 6 meV per atom above another structure of this formula, one from Alexandria in space group I4_1md."]}, "run_times": {"this_property": ["Our DFT code, r²SCAN+rVV10 single point with Bader charges (3 atoms, 15×15×15 k-mesh): 10 s on 4 vCPUs (AMD EPYC)."]}}